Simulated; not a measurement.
{"material": "amorphous ZnSnO₃", "defect": "interstitial F", "method": "These results are calculated by density functional theory, in the hybrid HSE06 unless a key names another functional. The film is modelled by 6 periodic cells, with no surface, which were chosen from 8 for a low energy and a wide gap. First the learned potential PET-MAD-S 1.6 quenched them from the melt at about 60 K/ps, with springs to keep hot anions from pairing. r²SCAN then aged each by keeping whichever of over 100 local disturbances lowered it, and r²SCAN+rVV10 relaxed it to zero stress. Plain r²SCAN then relaxed its atoms once more. Each site is a random hollow of a cell. The film only relaxes about the defect, and isn't melted or annealed with it, so an impurity that was there during growth may be bonded otherwise. The search can move the defect by a bond or more, and to another place at each charge. Our plane-wave PAW DFT code relaxed each charge at fixed volume and spin, first in r²SCAN (500 eV) from distorted starts and from the neighbouring charges' structures, and then in HSE06 (450 eV) from the best of those, at the k-point (¼, ¼, ¼), with Γ too for the band edges. Spin–orbit coupling and zero-point motion are left out. Charged cells have Kumagai and Oba's correction, and vertical levels that of Gake et al., both in our own code, with the film's dielectric constants from perturbation theory in r²SCAN, at Γ in one to three of its cells.", "known_error": "In our tests, mostly on vacancies, H and main-group guests in oxides and nitrides, a site's thermodynamic level in HSE06 moved by 0.05 eV in VASP at the same structures (root mean square), by 0.2 in a cell four times as large, and by 0.2 with 60% more starts, which moved a mean of six sites by 0.1. Most hardly moved, and a few by 1 eV or more. Those starts moved HSE06's vertical levels by 0.4 eV, and formation energies in both HSE06 and r²SCAN by 0.2, apart from two sites in Si₃N₄. Where we compared them, HSE06's gaps of such cells lay from about 1.5 eV under measured ones (SiO₂ and AlN) to about 1 over (Nb₂O₅), so whether a level near an edge is in a real film's gap isn't settled.", "check_against_measurements": "In HSE06, eleven vertical levels in amorphous oxides were 0.9 eV from measured absorption, photoemission and detrapping energies (root mean square), which misses our bar of 0.6, though an absorption also has the attraction that these leave out. The error in a change was 1.2 eV, against 2.1 for predicting none. HSE06's thermodynamic levels in two silicate glasses failed against redox potentials in melts: under 80% of pairs were in order, and changes were worse than predicting none. A melt compensates each charge and these cells don't, and the errors follow the defect's charge, by about 1 eV for each unit.", "definitions": "A level is the Fermi level at which two relaxed charges are equal in energy, whatever barrier lies between them. A vertical level keeps the atoms of its first charge, and has no attraction between electron and hole. Each method's edges are its own highest filled and lowest empty levels of the same cell with nothing added. They can be tail states, and they and the film's own traps can lie on the miscoordinated atoms that a fast quench leaves. U is the level at which a charge gains an electron less that at which it loses one. It is given only at sites where every carrier is on or beside the defect, so its mean needn't be the difference of the mean levels. A carrier counts as spread if under about half of it lies in a sphere of 15 atoms' volume. So small a cell can't hold a shallow, hydrogen-like state. A state with no unpaired electron is spin-restricted. Each method has its own state of each charge, which is the lowest that it found, except that one with a spread carrier has to be 0.7 eV lower to count, and one with a carrier trapped elsewhere 0.5 eV. Charges that weren't tried can be lower, as the film itself can trap further carriers. A bond is any contact within 0.45 Å of the covalent radii's sum that no third atom bridges at over 80°. Formation energies have the Fermi level at the method's own valence edge, and exchange atoms with F₂ molecules. They leave out what the glass itself gained, where undoing the defect shows a gain.", "charges_tried": ["0", "−1"], "sites": 6, "levels": [{"charges": "0/−1", "above_valence_edge_in_hse06_ev": {"mean": 1.06, "standard_deviation": 0.16, "sites": 6}, "below_conduction_edge_in_hse06_ev": {"mean": 1.45, "standard_deviation": 0.23, "sites": 6}, "above_valence_edge_by_site_in_hse06_ev": [1.2, 1.23, 1.07, 1.11, 0.95, 0.79], "above_valence_edge_where_all_carriers_are_on_or_beside_the_defect_in_hse06_ev": {"mean": 0.95, "standard_deviation": 0.16, "sites": 3}, "above_valence_edge_in_r2scan_ev": {"mean": 0.25, "standard_deviation": 0.2, "sites": 6}, "notes_on_hse06": ["At 3 of the 6 sites a carrier lies mainly on the film's atoms beyond the defect's first neighbours at charge 0, in a trap that the film has anyway or that the defect made.", "At 3 of the 6 sites the spin changes on the atoms beside the F, and hardly on the F itself."]}], "vertical_levels": [{"from_charge": "0", "to_charge": "−1", "above_valence_edge_in_hse06_ev": {"mean": 2.5, "standard_deviation": 0.2, "sites": 3}, "below_conduction_edge_in_hse06_ev": {"mean": 0.03, "standard_deviation": 0.26, "sites": 3}, "above_valence_edge_by_site_in_hse06_ev": [null, null, null, 2.73, 2.38, 2.38], "notes_on_hse06": ["At 3 of the 6 sites there is no value, as a carrier lay away from the defect, the orbital nearest the gap wasn't the defect's, the changed state wasn't found on it, or a calculation failed. The mean leaves such sites out.", "At 1 of the 6 sites it lies within the conduction band."]}], "states_in_hse06": [{"charge": "0", "sites_by_where_its_carriers_lie": {"some trapped elsewhere in the film": 3, "on or beside the defect": 3}, "sites_where_it_is_the_lowest_of_the_charges_tried_somewhere_in_the_gap": 6, "sites_by_unpaired_electrons": {"1": 6}, "sites_by_element_with_most_spin": {"O": 6}, "the_guests_spin_and_bonds_are_of": "the 3 of these sites with no carrier elsewhere", "spin_on_the_added_F_where_the_state_has_unpaired_electrons": {"mean": 0.03, "standard_deviation": 0.01, "sites": 3}, "bonds_of_the_added_F": {"Zn": {"mean_number": 1.7, "mean_length_angstrom": 2.03}, "Sn": {"mean_number": 0.7, "mean_length_angstrom": 2.04}}, "formation_energy_in_hse06_ev": {"mean": -0.93, "standard_deviation": 0.18, "sites": 6}, "formation_energy_in_r2scan_ev": {"mean": -1.32, "standard_deviation": 0.2, "sites": 6}}, {"charge": "−1", "sites_where_it_is_the_lowest_of_the_charges_tried_somewhere_in_the_gap": 6, "sites_by_unpaired_electrons": {"0": 6}, "bonds_of_the_added_F": {"Zn": {"mean_number": 1.3, "mean_length_angstrom": 2.03}, "Sn": {"mean_number": 1.0, "mean_length_angstrom": 2.13}}, "formation_energy_in_hse06_ev": {"mean": 0.13, "standard_deviation": 0.21, "sites": 6}, "formation_energy_in_r2scan_ev": {"mean": -1.07, "standard_deviation": 0.2, "sites": 6}}], "film": {"cells": 6, "atoms_in_a_cell": {"O": 63, "Sn": 21, "Zn": 21}, "atoms_of_all_its_cells_by_number_of_bonds_in_r2scan": {"O": {"2": 3, "3": 251, "4": 124}, "Sn": {"4": 1, "5": 35, "6": 90}, "Zn": {"3": 5, "4": 87, "5": 31, "6": 3}}, "density_in_r2scan_rvv10_g_per_cm3": 6.31, "static_dielectric_constant_in_r2scan": 15.21, "electronic_dielectric_constant_in_r2scan": 4.31, "gap_in_hse06_ev": 2.5, "gap_in_r2scan_ev": 1.29, "cells_found_to_trap_one_hole_stably_with_nothing_added_in_hse06": "6 of 6", "level_of_that_hole_above_valence_edge_in_hse06_ev": {"mean": 0.72, "standard_deviation": 0.16, "sites": 6}, "cells_found_to_trap_one_electron_stably_with_nothing_added_in_hse06": "0 of 6"}, "run_times": ["a batch of r²SCAN relaxations in our DFT code, 65 runs (105 to 106 atoms): 14 to 1,481 s each on 16 vCPUs (AMD EPYC).", "a batch of r²SCAN single points in our DFT code, 6 runs (105 atoms): 11 to 14 s each on 16 vCPUs (AMD EPYC).", "a batch of HSE06 relaxations in our DFT code, 25 runs (2 to 106 atoms): 12 to 1,605 s each on 16 vCPUs (AMD EPYC, Intel Xeon).", "a batch of HSE06 single points in our DFT code, 9 runs (105 to 106 atoms): 33 to 405 s each on 16 vCPUs (AMD EPYC)."]}